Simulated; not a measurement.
{"formula": "CsH", "space_group": "Pm-3m", "property": "band gap", "method": {"name": "HSE06, without phonons or spin–orbit coupling, but for the values that name the coupling", "program": "dft", "known_error": "In our tests on 150 semiconductors to which it gave 1 to 4 eV, HSE06 missed the measured gap by 0.3 eV on average, and was up to about 1 eV too narrow in ionic ones."}, "values": {"band_gap_eV": 3.65, "gap_type": "direct", "valence_top_at": "R", "conduction_bottom_at": "R", "least_direct_gap_eV": 3.65, "band_gap_with_spin_orbit_eV": 3.64}, "measured": ["Measured on CsH (Fm-3m): band gap 4.4 eV (at zero pressure)."], "structure": {"cell": {"a": 3.763}, "sites": [["Cs", "1a", 0, 0, 0], ["H", "1b", 0.5, 0.5, 0.5]], "relaxed_in": "r²SCAN+rVV10", "starting_structure": "a calculated one from the Materials Project"}, "ground_state": {"method": "r²SCAN+rVV10", "program": "dft", "energy_above_hull_meV_per_atom": 0, "band_gap_eV": 3.13, "magnetic_order": "none"}, "notes_on_the_results": {"notes": ["The gap with spin–orbit coupling is HSE06's, less the 0.01 eV that the coupling takes from the gap in r²SCAN on this structure."]}, "run_times": {"this_property": ["HSE06 single point with band energies (2 atoms, 5×5×5 k-mesh, bands at 2 k-points): 2 s on 16 vCPUs (AMD EPYC).", "r²SCAN single point, 2 runs (2 atoms): 4 s (256 k-points) and 5 s (686 k-points) on 4 vCPUs (AMD EPYC).", "r²SCAN single point with band energies, 4 runs (2 atoms, 256 k-points): from 4 s to 5 s (both of those: bands at 10 k-points) on 4 vCPUs (AMD EPYC), summing to 19 s.", "r²SCAN+SOC single point with band energies (2 atoms, 256 k-points, with a search for the band edges over many further k-points): 6 s on 4 vCPUs (AMD EPYC).", "Together these used 2.8 vCPU-minutes.", "Of these, the runs added for a study of the band edges with spin–orbit coupling (methods run: r²SCAN, r²SCAN+SOC) used 2.3 vCPU-minutes.", "A calculation may also rest on runs that weren't added for it."]}}